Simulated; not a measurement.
{"formula": "CdGeAs2", "space_group": "I-42d", "property": "lattice thermal conductivity", "of": {"temperature_K": 300}, "method": {"name": "the phonons' Boltzmann equation with three-phonon, four-phonon and isotope scattering, and wave-like tunnelling between branches, on forces from r²SCAN+rVV10", "program": "The DFT code, phono3py 4.13 and FourPhonon 1.3, with our own scripts for the force constants", "known_error": "In our test of r²SCAN near 300 K on 44 crystals that are bonded in three dimensions, it lay typically 13% above single crystals' measured values and 50% above polycrystals', and one in ten was off by a factor of 2."}, "notes": ["The crystal is taken as perfectly ordered, and any mixing of its elements on one kind of site, as in a solid solution, would usually lower the conductivity, and greatly if their masses differ widely.", "The conductivity is a mean over directions, for the perfect lattice as it is at 0 K, whether or not that survives to this temperature.", "The force constants were fitted to the forces in 140 randomly displaced supercells, without the long-range forces of Born charges, for which the crystal's gap in r²SCAN+rVV10 is too narrow.", "The strongest bonds set the cubic forces' share, which says little of a loosely held atom.", "The carriers' medians are weighted by the heat that each mode carries, and that of the free path needn't be the product of the other two. These medians follow whichever modes still carry the heat, so more scattering can raise them.", "Branches are counted from the lowest at each wavevector.", "The phonons' mesh has 1,210 wavevectors, and a listed mode's share of the heat is that of all its equivalent wavevectors together. The modes nearest Γ also stand for the longer waves that the mesh misses, so their shares, and those of the lowest frequencies, depend on the mesh.", "Tunnelling between branches is in the conductivity, and is left out of the shares of the heat and of the medians. Tunnelling isn't calculated again for any figure in grains, with one isotope or without four-phonon scattering.", "The grains' walls are taken to scatter every phonon.", "Wavevectors q are in the reciprocal axes of the conventional cell."], "caution": "The crystal's structure or ground state is in some doubt; see the notes after the results.", "values": {"conductivity_W_per_m_K": 6.7, "conductivity_by_axis_W_per_m_K": {"a": 6.7, "b": 6.7, "c": 6.8}, "isotopically_pure_conductivity_W_per_m_K": 6.8, "conductivity_in_100_nm_grains_W_per_m_K": 2.9, "lattice_thermal_diffusivity_mm2_per_s": 4.3, "isochoric_heat_capacity_MJ_per_m3_K": 1.57, "heat_carriers": {"median_free_path_nm": 220, "median_speed_km_per_s": 2.1, "median_lifetime_ps": 82, "percent_of_heat_capacity_that_carries_half_the_heat": 0.39}, "frequency_below_which_heat_is_carried_cm-1": {"50%": 28, "90%": 91}, "percent_of_heat_by_frequency_cm-1": {"0 to 20": 24, "20 to 40": 44, "40 to 60": 11, "60 to 80": 8, "80 to 100": 4, "100 to 120": 4, "over 120": 5}, "percent_of_heat_by_branch": {"1": 28, "2": 27, "3": 19, "4": 3, "5": 6, "6": 3, "7 to 24": 15}, "modes_that_carry_the_most_heat": [{"branch": 3, "at": "q = (1/11, 0, 0)", "equivalent_wavevectors": 4, "frequency_cm-1": 21, "speed_km_per_s": 4.1, "lifetime_ps": 190, "percent_of_heat": 5.7}, {"branch": 3, "at": "q = (0, 0, 1/5)", "equivalent_wavevectors": 2, "frequency_cm-1": 23, "speed_km_per_s": 3.8, "lifetime_ps": 310, "percent_of_heat": 4.7}, {"branch": 2, "at": "q = (1/11, 0, 0)", "equivalent_wavevectors": 4, "frequency_cm-1": 14, "speed_km_per_s": 2.5, "lifetime_ps": 380, "percent_of_heat": 4.4}, {"branch": 3, "at": "q = (1/11, 0, 1/5)", "equivalent_wavevectors": 8, "frequency_cm-1": 34, "speed_km_per_s": 4.0, "lifetime_ps": 73, "percent_of_heat": 4.1}, {"branch": 1, "at": "q = (1/11, 0, 0)", "equivalent_wavevectors": 4, "frequency_cm-1": 13, "speed_km_per_s": 2.5, "lifetime_ps": 340, "percent_of_heat": 3.6}, {"branch": 1, "at": "q = (1/11, 0, 1/5)", "equivalent_wavevectors": 8, "frequency_cm-1": 14, "speed_km_per_s": 1.7, "lifetime_ps": 310, "percent_of_heat": 3.2}, {"branch": 2, "at": "q = (1/11, 0, 1/5)", "equivalent_wavevectors": 8, "frequency_cm-1": 20, "speed_km_per_s": 2.5, "lifetime_ps": 150, "percent_of_heat": 3.2}, {"branch": 2, "at": "q = (1/11, 1/11, 1/5)", "equivalent_wavevectors": 8, "frequency_cm-1": 20, "speed_km_per_s": 2.0, "lifetime_ps": 220, "percent_of_heat": 2.7}], "heat_capacity_weighted_anharmonic_linewidth_percent_of_frequency": 1.4, "cubic_forces_at_classical_thermal_displacements_percent_of_harmonic": 18, "four_phonon_percent_of_heat_carrying_phonons_scattering": 15, "tunnelling_percent_of_conductivity": 2}, "measured": ["The measured thermal conductivity of the lattice is 4 W/(m K), at 300 K, on a polycrystal (quoted by Parker and Singh, arXiv:1203.1802, 2012).", "Defects scatter too, so a real sample's value tends to lie below a perfect crystal's.", "Measured: thermal conductivity 4.8 W/(m K).", "Measured: thermal conductivity 4.18 W/(m K) (single crystal, in the basal plane).", "Measured: thermal conductivity 4.8 W/(m K) (chalcopyrite, 300 K).", "Measured: thermal conductivity 4.18 W/(m K)."], "structure": {"cell": {"a": 5.956, "c": 11.243}, "sites": [["Cd", "4a", 0, 0, 0], ["Ge", "4b", 0, 0, 0.5], ["As", "8d", 0.2784, 0.25, 0.125]], "relaxed_in": "r²SCAN+rVV10", "starting_structure": "a calculated one from the Materials Project"}, "ground_state": {"method": "r²SCAN+rVV10", "program": "dft", "energy_above_hull_meV_per_atom": 0, "magnetic_order": "none"}, "notes_on_the_results": {"notes": ["The conductivity would be 19% higher without four-phonon scattering, and 1% lower in the relaxation-time approximation.", "Our own correction for the longest sound waves, which phono3py's mesh samples poorly, gives 17% of the conductivity.", "A separate calculation of its harmonic spectrum, by frozen waves, found no imaginary mode at its own wavevectors.", "The remaining notes are on the crystal's structure and ground state.", "In r²SCAN+rVV10, a gap as narrow as this crystal's is often half the real one, or less."]}, "run_times": {"this_property": ["Drawing of randomly displaced supercells: 2 s on 4 vCPUs (Intel Xeon).", "r²SCAN+rVV10 single point, 116 runs: from 16 s (24 atoms, 18 k-points) to 72 s (40 atoms, 12 k-points) on 16 vCPUs, summing to 57 min.", "r²SCAN+rVV10 single point, 28 runs (24 atoms): from 31 s (9 k-points) to 46 s (12 k-points) on 4 vCPUs (AMD EPYC), summing to 18 min.", "phono3py and FourPhonon, phonon Boltzmann transport with three-phonon scattering and randomly sampled four-phonon processes, after a fit of force constants to given forces (8 atoms, 1,210 three-phonon q-points): 2.9 min on 16 vCPUs (AMD EPYC).", "Together these used 17 vCPU-hours."]}}